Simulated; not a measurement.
{"formula": "NiP2S6", "space_group": "C2", "property": "band gap under pressure", "method": {"name": "r²SCAN+rVV10, from cells of slightly less and more volume with the shape and atoms relaxed, at 0 K", "program": "dft", "known_error": "In our tests of r²SCAN on nine mostly stiff crystals without moments, the gap's dE/d ln V was on average 1.0 eV from the measured one and its dE/dP 7 meV per GPa, though a soft crystal's error per GPa can be many times that."}, "notes": ["Its molecules, chains or layers are only weakly bound to one another, so the modulus, and any slope per GPa, is rough."], "caution": "Some of these results are doubtful; see the notes after them.", "structure": {"cell": {"a": 5.728, "b": 9.926, "c": 6.596, "beta": 106.27}, "sites": [["Ni", "2a", 0, 0, 0], ["P", "4c", 0.0551, 0.3331, 0.1691], ["S", "4c", 0.2288, 0.1539, 0.2425], ["S", "4c", 0.2325, 0.8471, 0.24], ["S", "4c", 0.23, 0.9988, 0.7608]], "relaxed_in": "r²SCAN+rVV10", "starting_structure": "a calculated one from the Alexandria database"}, "values": {"gap_slope_with_pressure_meV_per_GPa": -33.6, "gap_slope_with_log_volume_eV": 0.84, "least_direct_gap_slope_with_log_volume_eV": 0.74, "hydrostatic_bulk_modulus_GPa": 24.9}, "ground_state": {"method": "r²SCAN+rVV10", "program": "dft", "energy_above_hull_meV_per_atom": 104, "band_gap_eV": 0.38, "magnetic_order": "none"}, "notes_on_the_results": {"notes": ["With 1% less and more volume (steps of 0.01 in ln V), and the shape and atoms relaxed, the pressure changes by +0.26 and −0.23 GPa, which is a bulk modulus of 24.9 GPa. Each 1% of volume changes a by 0.16%, b by 0.16% and c by 0.64%, and the angles too.", "The r²SCAN+rVV10 gap changes by −8 meV when squeezed and by +9 meV when stretched, so dE/d ln V is 0.84 eV and dE/dP is −33.6 meV per GPa.", "The least direct gap changes by −7 meV when squeezed and by +7 meV when stretched, so its dE/d ln V is 0.74 eV and its dE/dP is −29.6 meV per GPa.", "A slope of under 1 eV in the volume is within the method's error, so even its sign is unsure.", "The remaining notes are on the crystal's structure and ground state.", "In r²SCAN+rVV10, a gap as narrow as this crystal's is often half the real one, or less."]}, "run_times": {"this_property": ["r²SCAN+rVV10 relaxation in a fixed cell, 7 runs (9 atoms, 245 k-points): from 8 s (1 step) to 31 s (3 steps) on 16 vCPUs, summing to 2.0 min.", "r²SCAN+rVV10 single point with band energies, 3 runs (9 atoms, 180 k-points, bands at 63 k-points): 5 to 8 s each on 16 vCPUs, summing to 20 s.", "Together these used 38 vCPU-minutes."]}}